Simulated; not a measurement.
{"material": "amorphous Al₇₄Si₁₉B₇ oxynitride with 44% N", "family": "silicate glasses and oxynitrides", "design": {"base": "Al", "second": "Si", "second_percent": 19, "third": "B", "third_percent": 7, "fourth": null, "fourth_percent": 0, "nitrogen": 44}, "nominal_atomic_percent": {"Al": 32.07, "B": 3.03, "N": 24.93, "O": 31.73, "Si": 8.23}, "method": "One cell of this glass, which learned potentials quenched from the melt and DFT then relaxed. One cell's values scatter about the glass's. Springs kept the hot anions from pairing. So fast a quench leaves more disorder than a real glass has, and the composition may really crystallise or unmix. VASP then calculated the cells in r²SCAN+rVV10 at one k-point, without spin. A cell counts as relaxed if no force is over 0.15 eV/Å. A learned potential proposes how the ions follow a strain or a field, and directions in which it slides are pinned. That can leave one cell's modulus a fifth too high. The moduli are Voigt's averages, an upper bound. Neighbours are counted within 1.32 times the cation's usual distance to its three nearest anions, and their means are over the cations. The mean bond length averages each kind of bond's median. The formation energy is from the elements' crystals and molecules, whose runs had their own cutoff and k-meshes, with no correction. The electrons' responses are plain r²SCAN's. The spectrum is of independent electrons on a finer mesh, with the empty bands raised by HSE06's shift. Tauc's line is fitted where α is 30,000 to 200,000 per cm, and no gap is given where it ends well below the cells' lowest transitions. The index is at 633 nm, from ε∞ in a finite field, with that spectrum's dispersion.", "check_against_measurements": {"summary": "Against measurements on dense films and bulk glasses of oxides and oxynitrides, this method's mean error, and its root-mean-square error in a change, were: density 1% low and 5% (45 cases); Young's modulus 18% low and 21% (29 cases); index 1% high and 3% (34 cases); dielectric constant κ 3% low and 37% (76 cases); Tauc gap 13% low and 23% (31 cases, and 1 with no value). Over amorphous materials of all sorts, they were 1% high and 2% for 50 bond lengths, and 1% high and 13% for 53 coordination numbers. No formation energy or thermal conductivity was compared.", "properties": {"density": {"bar": "met", "least_change_taken_as_resolved": "12%"}, "Young's modulus": {"bar": "missed, with an error in a change of 21% (23% among films), against a bar of 11% and 64% for predicting no change", "least_change_taken_as_resolved": "26%"}, "refractive index": {"bar": "missed, with an error in a change of 4.1% among films, against a bar of 3.5% and 19% for predicting no change", "least_change_taken_as_resolved": "7%"}, "dielectric constant κ": {"bar": "missed, with an error in a change of 37% (45% among films), against a bar of 15% and 90% for predicting no change", "least_change_taken_as_resolved": "45%"}, "Tauc gap": {"bar": "missed, with an error in a change of 23%, against a bar of 9% and 39% for predicting no change", "least_change_taken_as_resolved": "26%"}, "mean bond length": {"bar": "missed, with an error in a change of 2.7% among films, against a bar of 2% and 22% for predicting no change", "least_change_taken_as_resolved": "4%"}, "mean coordination number": {"bar": "missed, with an error in a change of 13% (15% among films), against a bar of 10% and 69% for predicting no change", "least_change_taken_as_resolved": "17%"}}}, "atoms_in_the_cell": {"Al": 31, "B": 3, "N": 24, "O": 31, "Si": 8}, "density_g_per_cm3": 3.064, "youngs_modulus_gpa": 165.229, "mean_coordination": 4.143, "mean_bond_length_angstrom": 1.794, "formation_energy_ev_per_atom": -2.242, "static_dielectric_constant": 9.86, "refractive_index": 1.853, "tauc_gap_ev": 4.785, "bulk_modulus_gpa": 130.203, "shear_modulus_gpa": 64.117, "electronic_dielectric_constant": 3.353, "hse06_gap_between_levels_at_gamma_ev": 4.011, "failures": [], "structure_from_the_learned_potential": {"cubic_cell_side_angstrom": 10.155, "positions_angstrom": {"Al": [[4.891, 2.789, 6.912], [9.322, 7.117, 1.009], [7.692, 10.073, 9.479], [4.409, 2.207, 1.028], [2.134, 0.662, 9.687], [2.36, 4.622, 0.88], [5.098, 0.178, 8.654], [6.015, 7.251, 0.004], [5.748, 9.35, 1.518], [3.024, 10.056, 6.769], [0.31, 9.918, 7.408], [7.52, 0.999, 6.764], [6.923, 2.754, 9.116], [5.166, 4.801, 9.611], [2.969, 7.885, 0.888], [0.468, 2.113, 5.659], [4.439, 1.127, 3.519], [2.08, 4.39, 7.489], [3.237, 3.488, 4.655], [5.535, 9.022, 5.96], [8.132, 5.324, 8.923], [9.581, 6.002, 3.919], [9.721, 1.798, 0.83], [5.0, 5.983, 4.222], [7.291, 7.368, 3.06], [7.002, 1.776, 1.905], [1.175, 6.353, 8.934], [3.566, 7.435, 7.978], [8.649, 8.493, 5.377], [7.282, 4.773, 1.884], [8.913, 7.666, 8.002]], "B": [[9.866, 4.257, 1.851], [7.92, 9.856, 3.46], [8.292, 2.347, 3.826]], "N": [[5.404, 0.887, 1.996], [10.045, 8.173, 6.566], [7.235, 3.369, 3.312], [8.132, 6.765, 4.709], [7.891, 1.086, 3.378], [1.87, 6.195, 7.224], [2.54, 8.354, 5.924], [1.073, 6.455, 4.416], [6.753, 1.1, 8.416], [0.577, 1.122, 2.194], [3.507, 5.01, 3.831], [7.307, 9.517, 6.046], [9.584, 6.557, 9.406], [0.599, 1.787, 9.475], [7.622, 6.434, 7.475], [8.541, 3.535, 8.706], [9.201, 5.535, 2.196], [6.227, 9.098, 9.887], [6.783, 5.449, 0.129], [4.492, 8.961, 7.538], [1.095, 3.869, 1.976], [6.019, 4.885, 5.438], [4.294, 9.93, 4.75], [3.239, 2.152, 2.525]], "O": [[8.18, 0.944, 0.685], [1.89, 9.829, 8.269], [1.338, 0.656, 6.118], [5.662, 7.281, 5.409], [0.708, 3.309, 7.106], [9.325, 1.379, 7.102], [1.838, 4.721, 9.317], [5.513, 3.627, 8.345], [3.858, 1.159, 9.795], [4.162, 1.263, 7.245], [3.589, 7.452, 3.62], [7.688, 7.602, 1.349], [2.283, 9.585, 0.948], [1.877, 9.309, 3.465], [4.82, 2.614, 4.622], [2.298, 6.339, 1.706], [9.263, 2.728, 4.683], [1.639, 2.723, 4.418], [6.746, 9.067, 3.099], [8.956, 3.347, 1.371], [4.684, 7.883, 1.259], [2.429, 7.478, 9.441], [9.015, 9.106, 3.778], [3.975, 4.022, 0.556], [3.361, 3.711, 6.486], [6.696, 2.434, 6.062], [6.192, 5.99, 2.857], [4.716, 6.408, 8.976], [6.264, 2.872, 0.648], [0.183, 8.42, 1.569], [9.082, 9.337, 8.652]], "Si": [[6.33, 3.403, 4.762], [9.857, 2.594, 8.272], [3.082, 8.823, 4.425], [1.059, 9.655, 2.126], [1.611, 2.383, 2.729], [1.287, 7.259, 5.996], [6.945, 6.229, 5.946], [2.463, 6.208, 3.412]]}}, "structure_relaxed_by_dft": {"cubic_cell_side_angstrom": 10.143, "positions_angstrom": {"Al": [[4.887, 2.778, 6.911], [9.293, 7.11, 0.999], [7.68, 10.062, 9.469], [4.406, 2.192, 1.017], [2.127, 0.649, 9.672], [2.364, 4.615, 0.894], [5.095, 0.162, 8.647], [6.023, 7.241, 0.018], [5.763, 9.342, 1.509], [3.015, 10.047, 6.762], [0.308, 9.906, 7.396], [7.51, 1.005, 6.755], [6.915, 2.75, 9.112], [5.16, 4.793, 9.599], [2.97, 7.882, 0.9], [0.469, 2.12, 5.656], [4.435, 1.126, 3.504], [2.082, 4.385, 7.501], [3.235, 3.486, 4.672], [5.527, 9.014, 5.954], [8.122, 5.319, 8.898], [9.571, 6.004, 3.904], [9.705, 1.795, 0.839], [4.976, 5.992, 4.198], [7.242, 7.351, 3.048], [6.994, 1.786, 1.908], [1.179, 6.354, 8.94], [3.56, 7.424, 7.979], [8.646, 8.485, 5.37], [7.272, 4.753, 1.865], [8.901, 7.664, 7.992]], "B": [[9.855, 4.256, 1.842], [7.936, 9.864, 3.477], [8.29, 2.357, 3.824]], "N": [[5.4, 0.886, 1.982], [10.035, 8.159, 6.562], [7.229, 3.383, 3.304], [8.119, 6.768, 4.68], [7.874, 1.102, 3.379], [1.874, 6.187, 7.227], [2.541, 8.341, 5.917], [1.074, 6.442, 4.424], [6.741, 1.1, 8.403], [0.562, 1.116, 2.214], [3.499, 4.988, 3.815], [7.303, 9.514, 6.028], [9.565, 6.549, 9.387], [0.601, 1.782, 9.472], [7.63, 6.424, 7.447], [8.53, 3.53, 8.684], [9.197, 5.536, 2.177], [6.218, 9.083, 9.858], [6.784, 5.436, 0.11], [4.491, 8.941, 7.527], [1.092, 3.862, 1.981], [5.998, 4.886, 5.428], [4.293, 9.92, 4.74], [3.231, 2.141, 2.506]], "O": [[8.164, 0.947, 0.686], [1.88, 9.807, 8.255], [1.335, 0.654, 6.108], [5.666, 7.282, 5.382], [0.712, 3.305, 7.1], [9.317, 1.373, 7.094], [1.828, 4.713, 9.319], [5.514, 3.62, 8.334], [3.852, 1.142, 9.776], [4.154, 1.254, 7.228], [3.599, 7.422, 3.635], [7.65, 7.575, 1.338], [2.256, 9.568, 0.943], [1.879, 9.261, 3.449], [4.81, 2.611, 4.607], [2.286, 6.337, 1.709], [9.258, 2.746, 4.688], [1.649, 2.713, 4.424], [6.766, 9.063, 3.091], [8.939, 3.338, 1.374], [4.684, 7.886, 1.27], [2.431, 7.476, 9.443], [9.047, 9.132, 3.799], [3.971, 4.007, 0.553], [3.362, 3.71, 6.494], [6.676, 2.435, 6.057], [6.167, 5.969, 2.834], [4.714, 6.401, 8.972], [6.253, 2.874, 0.649], [0.159, 8.401, 1.578], [9.072, 9.331, 8.64]], "Si": [[6.317, 3.406, 4.75], [9.848, 2.589, 8.266], [3.088, 8.807, 4.421], [1.037, 9.638, 2.134], [1.61, 2.374, 2.732], [1.291, 7.25, 6.0], [6.936, 6.224, 5.923], [2.455, 6.188, 3.414]]}}, "run_times": ["melt and quench on the learned potential PET-MAD-S 1.6 (with VASP's single points, to correct its pressure), 6 runs (97 to 99 atoms): 5,435 to 9,953 s each on 4 vCPUs (AMD EPYC).", "r²SCAN+rVV10 relaxation in VASP, 6 runs (97 to 99 atoms): 179 to 467 s each on 16 vCPUs (AMD EPYC, Intel Xeon).", "r²SCAN response to a field in VASP, 4 runs (97 to 99 atoms): 398 to 755 s each on 16 vCPUs (AMD EPYC, Intel Xeon).", "r²SCAN+rVV10 force constants in VASP, 4 runs (97 to 99 atoms): 322 to 614 s each on 16 vCPUs (AMD EPYC, Intel Xeon).", "r²SCAN+rVV10 elastic constants in VASP, 5 runs (97 to 99 atoms): 405 to 591 s each on 16 vCPUs (AMD EPYC, Intel Xeon).", "HSE06 levels in VASP, 4 runs (97 to 99 atoms): 66 to 97 s each on 16 vCPUs (AMD EPYC, Intel Xeon).", "r²SCAN optical spectrum in VASP, 4 runs (97 to 99 atoms): 244 to 418 s each on 16 vCPUs (AMD EPYC, Intel Xeon).", "r²SCAN+rVV10 elastic constants in VASP, with no result: 566 s on 16 vCPUs (AMD EPYC)."]}